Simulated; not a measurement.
{"formula": "Ra2SrNpO6", "space_group": "P2_1/c", "property": "orbital make-up of the electronic states", "method": {"name": "r²SCAN+U (U = 1 eV on Np), with Löwdin's projections of the states", "program": "dft", "known_error": "We haven't tested it with a U on an f shell, and without a U another choice of orbitals often changes a share by 10 to 60% of itself, and typically moves a centre by 0.1 eV, or by 0.3 for an early metal's d and 0.7 for a metal's p."}, "notes": ["The DFT code projects the states on free atoms' orbitals, made orthogonal by Löwdin's method, and our own script averages over energy, so counts and shares are approximate.", "A shell's centre is the mean energy of the middle 80% of its filled states, over all its element's atoms, and its marks are the means around their 10% and 90% points. Its count includes its share of the bonds, so a formally empty shell has one too.", "What a shell has below the lowest energy that is counted, as in the 2s bands of N, O and F, is left out, so its count can be short.", "Energies are from the valence-band top, and states are counted down to −12 eV. A shell may have gaps between its marks, so its centre is a mean and needn't be a level. Weight in a distant band can pull a mark far out, and the centre too.", "The U lowers the filled states of the shell that it acts on and raises the empty ones, so these figures depend on its size.", "In reality the 5f states of Np are much changed by spin–orbit coupling and by correlation, which are left out, so their figures are only a rough guide.", "The shares of the highest filled and the lowest empty state are means over any states that are degenerate with them. Those within 0.3 eV can differ, since a flatter band nearby can outweigh that state.", "The rest of the states lies in shells that aren't named, such as most elements' outer s, or in no orbital, as between the atoms. Most metals' empty p shells aren't projected on, so their neighbours' counts and shares take in part of that weight.", "The empty d shells of Ra and Sr are projected on for the shares, and not for the counts.", "The d shells of Ra, Sr and Np are wide enough to take in part of the neighbours' states, so their weight in the filled states can be too high.", "The remaining notes are on the crystal's structure and ground state.", "Nearly all the compounds of Ra from which the hull is built are copies of like elements' compounds, so a missing competing phase is likelier than usual.", "The ground state's moments on neptunium are the spins alone, without the orbital moments that spin–orbit coupling brings. The real moments on neptunium, and their order, may be quite different, or they may vanish.", "With spin–orbit coupling a gap in r²SCAN+U is usually too narrow, so it needn't be nearer the real one than the gap without.", "r²SCAN+U can choose the wrong magnetic order, or give one to a crystal that really has none."], "caution": "The crystal's structure or ground state is in some doubt; see the notes after the results.", "structure": {"cell": {"a": 6.357, "b": 6.296, "c": 10.907, "beta": 125.26}, "sites": [["Ra", "4e", 0.2559, 0.0144, 0.7508], ["Sr", "2a", 0, 0, 0], ["Np", "2d", 0.5, 0, 0.5], ["O", "4e", 0.2043, 0.0107, 0.2729], ["O", "4e", 0.2912, 0.7117, 0.036], ["O", "4e", 0.3311, 0.2506, 0.0388]], "relaxed_in": "r²SCAN+U (U = 1 eV on Np)", "starting_structure": "a guess, made by putting other elements into another crystal's structure, with its cell estimated from like compounds, by learned potentials and a fit to DFT's volumes"}, "values": {"filled_shells": {"Np 6d": {"electrons_per_atom": 1.8, "centre_eV": -2.67, "lower_mark_eV": -5.3, "upper_mark_eV": -2.2}, "Np 5f": {"electrons_per_atom": 3.6, "centre_eV": -1.08, "lower_mark_eV": -2.0, "upper_mark_eV": 0.0}, "O 2p": {"electrons_per_atom": 4.9, "centre_eV": -1.55, "lower_mark_eV": -2.8, "upper_mark_eV": -0.3}}, "shares_within_0.3_eV_of_the_valence_band_top_percent": {"O 2p": 63, "Np 5f": 29, "Ra 6d": 1, "Sr 4d": 1, "the rest": 6}, "shares_within_0.3_eV_of_the_conduction_band_bottom_percent": {"Np 5f": 86, "O 2p": 10, "Ra 6d": 2, "Sr 4d": 1, "the rest": 1}, "shares_of_the_highest_filled_state_percent": {"Np 5f": 96, "O 2p": 3, "the rest": 1}, "shares_of_the_lowest_empty_state_percent": {"Np 5f": 86, "O 2p": 7, "Sr 4d": 3, "Ra 6d": 3, "the rest": 1}}, "ground_state": {"method": "r²SCAN+U", "program": "dft", "energy_above_hull_meV_per_atom": 0, "magnetic_order": "antiferromagnetic"}, "notes_on_the_results": {"notes": ["The remaining notes are on the crystal's structure and ground state.", "The electrons with a U may settle in several states, and this is the lowest that a search found in this cell.", "The ground state's band edges weren't searched for again with spin–orbit coupling, so its gap with that may be too wide."]}, "run_times": {"this_property": ["r²SCAN+U single point with density of states, 2 runs (40 atoms, 36 k-points, 324-point k-mesh for the density of states, spin-polarised): 2.6 to 4.5 min each on 16 vCPUs (AMD EPYC).", "Of these, the runs added for the analysis of the shells (methods run: r²SCAN+U) used 42 vCPU-minutes.", "Of these, the runs added for the analysis of the band edges (methods run: r²SCAN+U) used 72 vCPU-minutes.", "A calculation may also rest on runs that weren't added for it."]}}